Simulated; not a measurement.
{"formula": "Zn4TeSe3", "space_group": "P-43m", "property": "core-level shift in X-ray photoemission", "of": {"line": "Zn 2p", "reference": "zinc, in space group 194"}, "method": {"name": "r²SCAN without spin–orbit coupling, with a core electron taken out of one atom in a supercell of 32 atoms, and the valence electrons relaxed (ΔSCF). Our own script subtracts the reference crystal's result", "program": "VASP 6.6.1, with our DFT code and pydefect 0.10.1 for a charged supercell's images", "known_error": "In our tests on 31 lines of mostly covalent crystals with a gap and no oxygen or halogen, it missed the measured shifts by 0.3 eV on average, usually too high, and by about 0.9 in diamond, AlN and ZnS, while in ionic oxides most shifts were about 1 eV too high."}, "notes": ["The hole leaves the supercell charged. The screening part includes a correction of +0.33 eV for its periodic images, with the electrons' permittivity of 6.8 that our DFT code gives in r²SCAN.", "Counted from the valence band's top, as the known error's measurements of such crystals are too, a shift tells as much of that top as of the atom's charge. Counted from the Fermi level, as most spectra are, the line would lie higher by up to that top's real distance from the conduction band. The top is r²SCAN's, whose error differs between kinds of state, so a small shift between two crystals with unlike tops may be the functional's.", "If the valence band's top is mainly of the p states of Te, spin–orbit coupling would raise it, and the shift with it, by tenths of an eV.", "A positive shift is a higher binding energy than the reference's. The initial-state part is from the level's depth in the ground state, and the screening part is positive where the hole is screened less well than in the reference. Satellites, vibrations and surfaces are left out.", "The level's depth is from the crystal's own cell, and the screening part from two runs of the supercell with the same settings, with the hole and without. There the hole's atom is a species of its own, and the others may have softer PAW files.", "The reference was calculated at its measured structure.", "The remaining notes are on the crystal's structure and ground state.", "The gap in r²SCAN+rVV10 is typically 20 to 30% too narrow, by our tests.", "With spin–orbit coupling a gap in r²SCAN+rVV10 is usually too narrow, so it needn't be nearer the real one than the gap without."], "structure": {"cell": {"a": 5.754}, "sites": [["Zn", "4e", 0.2591, 0.2591, 0.2591], ["Te", "1a", 0, 0, 0], ["Se", "3c", 0, 0.5, 0.5]], "relaxed_in": "r²SCAN+rVV10", "starting_structure": "an ordered model of a disordered alloy, made by putting other elements into a structure from the Materials Project or the Crystallography Open Database and relaxing it with the learned potential PET-OMat"}, "values": {"binding_energy_from_the_valence_band_top_eV": 1021.37, "binding_energy_shift_eV": -0.43, "initial_state_part_eV": -1.47, "screening_part_eV": 1.04, "counted_from": "the valence band's top", "reference_counted_from": "the Fermi level"}, "ground_state": {"method": "r²SCAN+rVV10", "program": "our DFT code", "energy_above_hull_meV_per_atom": 20, "magnetic_order": "none"}, "run_times": {"this_property": ["Our DFT code, r²SCAN DFPT permittivity and Born charges with their ground state (8 atoms, 5×5×5 k-mesh, 7×7×7 k-mesh for the density and further k-points of its own for the field's response): 69 s on 4 vCPUs (AMD EPYC).", "pydefect, image-charge correction: 3 s on 4 vCPUs (AMD EPYC).", "Its runs, timed or not, include those on its reference."]}}